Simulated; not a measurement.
{"step": "Al(CH3)Cl2* → AlCl2* + CH3*", "face": "Co(0001)", "about": "Part of a network of reactions for the thermal atomic layer deposition of Co on itself. The slab was cut from the crystal at rev-vdW-DF2's lattice (a = 2.478, c = 4.003 Å), and is 6.0 Å thick, with its lowest 50% of atoms held. It's a magnet in rev-vdW-DF2, with up to 1.7 μB on an atom, and the learned potentials that proposed its structures take no spin. In rev-vdW-DF2's tests of this slab with Cl, CO and an adatom, a finer k-mesh than the energies' moved an energy of adsorption by up to 0.02 eV (1.2%), a wider cell (where the site was the same) by 0.01 eV (0.7%), and more held layers by 0.02 eV (0.9%), where the percentages are of those energies' mean size. r²SCAN+rVV10 makes the clean slab a stronger magnet than rev-vdW-DF2 does (1.80 μB an atom against 1.67), and can stand apart on it: counted from CH₄ and H₂, it puts a C atom 0.67 eV higher, against at most 0.13 on the pure metals without spin.", "method": "Plane-wave PAW DFT in our DFT code. rev-vdW-DF2 made the structures and vibrations, from starts that learned potentials proposed, and r²SCAN+rVV10, optB88-vdW and RPBE are single points on those structures. optB88-vdW is close kin to rev-vdW-DF2, so their agreement shows little, and RPBE has no dispersion, so it binds large fragments too weakly. A star marks what is adsorbed. Each fragment is alone in its cell on a clean face, where a film that grows is crowded and rough. Energies are electronic, with no zero-point energy unless they say so. The slab is Co64, with its lowest 32 atoms held, in a cell of 0.85 nm² by 22.5 Å, with a dipole correction. Its k-mesh is 2×2 shifted for structures and 3×3 shifted for energies, which are extrapolated from a Gaussian smearing of 0.2 eV. Each energy had a search for lower electronic states. rev-vdW-DF2's also tested for a magnet, and the other methods have spin only where it found one. Wavenumbers are with the slab held still, so by the reduced mass the stretch of a bond to one of its atoms is too low, by up to about half where that atom is much the lighter. Reactants and products are each at their lowest found, and apart, from runs that aren't among those timed here. Free molecules and solids were relaxed in rev-vdW-DF2 too, in cells and meshes of their own, and each method has one cutoff for them and the slab. Atoms count as bonded within 1.22 times the sum of their covalent radii plus 0.1 Å, and hollows of different stacking aren't told apart.", "search": "The learned potential PET-MAD began 18 scans and 40 guesses with the bonds half made, and refined the lowest, which it also tried at 24 other places. Another learned potential climbed from 32 copies of the lowest tops. A second search began from a low pose of Al(CH3)Cl2* that DFT had relaxed, and DFT also tried pulling that apart. DFT tried 3 of the lowest paths, and a lower one may exist. Moves between sites and conformers are taken to be faster than the step. One calculator jumped between all these structures, which is the likely cause of any warning on its trajectory's energy.", "known_errors": ["Against 15 barriers of small molecules on Ru, Rh, Ir and NiAl, derived from measurements (three are those of functionals that match molecular beams, one of them RPBE), the mean absolute error was 0.41 eV (46% of the mean size) in rev-vdW-DF2, 0.50 (55%) in r²SCAN+rVV10, 0.35 (39%) in optB88-vdW and 0.16 (18%) in RPBE. On average rev-vdW-DF2 put the 7 from the gas 0.56 eV (77%) too low, the 5 splittings on the surface 0.29 eV (31%) too low and the 3 recombinations 0.28 eV (22%) too high. In rev-vdW-DF2, 29 differences between them of over 0.2 eV (0.87 on average) were 58% off, and 86% had the right sign. So rev-vdW-DF2 missed our pass mark (0.2 eV and 25%, with differences under 50% off and 85% right in sign). RPBE met it. Trends between faces are barely tested. No measured case had a halogen, a precursor or a large ligand, or was on Mo or a silicide.", "In all 26 whole reactions that were checked against tabulated enthalpies (of metal halides, carbonyls and RuO₄), all four methods put the way from the gaseous precursor to the film too far uphill, by a mean 1.6 to 1.9 eV a molecule (47% to 57% of the mean size). Their spread doesn't show this error, and how it's shared among the steps is unknown.", "A random 162 steps were searched again on PET-MAD alone, about three times as hard and from another seed. In rev-vdW-DF2 its top was over 0.1 eV lower (about 14% of a typical barrier) in 24, and that much higher in 11. Only 10 of the lower ones were converged saddles that lead to the products, and those were at most 0.5 eV lower.", "As a test of the program alone, VASP made r²SCAN+rVV10 single points on the same structures for 1099 steps of smaller fragments without spin. Its barriers differed from our DFT code's by a mean 0.004 eV (0.6% of their mean size), and by at most 0.03."], "outcome": "On the lowest proposed path DFT found no saddle, and its start relaxed straight to the products. The top is no stationary point: DFT relaxed it with its reacting coordinates held where PET-MAD's path was highest, and with springs on any other bond within the adsorbate that was about to part.", "top_above_the_reactants_eV": {"rev-vdW-DF2": 0.34, "r²SCAN+rVV10": 0.37, "optB88-vdW": 0.38, "RPBE": 0.36, "range": "0.04 eV, 11% of their mean size (0.04 eV without RPBE)"}, "top_above_the_free_molecule_eV": {"rev-vdW-DF2": -1.5, "r²SCAN+rVV10": -1.67, "optB88-vdW": -1.41, "RPBE": -0.16, "range": "1.51 eV, 127% of their mean size (0.26 eV without RPBE)", "signs": "agree"}, "reaction_energy_eV": {"rev-vdW-DF2": 0.09, "r²SCAN+rVV10": 0.07, "optB88-vdW": 0.14, "RPBE": 0.04, "range": "0.10 eV, of values near zero (0.07 eV without RPBE)", "signs": "agree"}, "rates": {"about": "By transition-state theory, at kT/h over the highest in free energy of the top and the two sides, with no tunnelling, diffusion or count of equivalent paths. Where two fragments meet, a constant is per site, and is to be multiplied by both coverages. The adsorbate's atoms vibrate harmonically on a rigid slab, with imaginary modes and those under 50 cm⁻¹ raised to that, which understates the entropy of what is loosely bound.", "°C": [200, 300, 400], "forward": {"rev-vdW-DF2_zero_point_change_to_the_top_eV": -0.04, "rev-vdW-DF2_prefactor_over_the_top_at_300_°C_per_s": "5.9e+11", "log10_rate_constant_per_s": {"rev-vdW-DF2": [8.5, 9.1, 9.5], "r²SCAN+rVV10": [8.3, 8.9, 9.3], "optB88-vdW": [8.1, 8.7, 9.2], "RPBE": [8.3, 8.9, 9.3], "range": [0.4, 0.4, 0.3], "range_without_RPBE": [0.4, 0.4, 0.3]}}, "backward": {"rev-vdW-DF2_zero_point_change_to_the_top_eV": 0.0, "rev-vdW-DF2_prefactor_over_the_top_at_300_°C_per_s": "2.1e+12", "log10_rate_constant_per_s": {"rev-vdW-DF2": [9.6, 10.1, 10.4], "r²SCAN+rVV10": [9.1, 9.7, 10.1], "optB88-vdW": [9.7, 10.1, 10.4], "RPBE": [8.9, 9.5, 9.9], "range": [0.8, 0.6, 0.5], "range_without_RPBE": [0.6, 0.4, 0.3]}}, "from_the_gas": {"about": "Of an ideal gas that is trapped at every collision, and then either leaves or takes this step, on 15 sites a nm².", "collisions_per_site_and_s_at_10_Pa": [7600.0, 6900.0, 6400.0], "log10_chance_per_collision": {"rev-vdW-DF2": [0.0, 0.0, 0.0], "r²SCAN+rVV10": [0.0, 0.0, 0.0], "optB88-vdW": [0.0, 0.0, 0.0], "RPBE": [-3.5, -3.7, -3.8], "range": [3.5, 3.7, 3.8], "range_without_RPBE": [0.0, 0.0, 0.0]}}}, "in_rev-vdW-DF2": {"apart": {"Al(CH3)Cl2*": "Al to 3 Co; Cl to 1 Co; Cl to 3 Co", "AlCl2*": "Al to 3 Co; Cl to 1 Co", "CH3*": "C to 3 Co"}, "along_the_path": {"top": {"eV_against_the_top_on_the_structures_mesh": 0.0, "parting_Al1–C2_Å": 2.85, "bonded": "Al to 3 Co; C to 2 Co; H to 1 Co; Cl to 1 Co"}, "after": {"eV_against_the_top_on_the_structures_mesh": -0.29, "parting_Al1–C2_Å": 4.65, "bonded": "Al to 3 Co; C to 3 Co; Cl to 1 Co"}}, "at_the_top": {"bonds_to_the_slab_Å": {"Al1–Co(s)": [2.32, 2.48, 2.8], "C2–Co(s)": [2.09, 2.14], "H4–Co(s)": [1.81], "Cl6–Co(s)": [2.47]}, "own_bonds_Å": {"C2–H3": 1.11, "C2–H4": 1.15, "C2–H5": 1.11, "Al1–Cl6": 2.24, "Al1–Cl7": 2.12}, "bader_charge_e": 0.11, "bader_charges_e": {"Al1": 1.99, "C2": -0.42, "H3": 0.03, "H4": 0.0, "H5": 0.04, "Cl6": -0.72, "Cl7": -0.8}, "work_function_eV": {"clean": 5.21, "with_it": 5.38}, "d_band_centre_of_the_bonded_atoms_when_clean_eV": -1.39, "moment_of_the_cell_μB": {"clean": 106.89, "with_it": 105.7}, "largest_move_of_a_slab_atom_Å": 0.1, "wavenumbers_cm-1": "56i 33 59 63 82 123 138 212 231 342 361 373 523 543 725 1248 1285 1412 2417 2827 2897", "structure_Å": "Al1 0.00 0.00 2.00; C2 0.91 2.69 1.73; H3 -0.01 3.16 2.16; H4 1.71 3.51 1.83; H5 1.28 2.01 2.52; Cl6 2.02 -0.81 2.56; Cl7 -1.08 0.51 3.75; Co(s) 1.89 -0.77 0.09; Co(s) 0.65 1.43 0.08; Co(s) -0.63 -0.80 -0.08; Co(s) 1.90 3.52 0.03"}}, "notes": ["No barrier was sought between the gas and its adsorbed state."], "run_times": ["a search for a fragment's poses with the learned potential PET-MAD (71 atoms): 869 s on 16 vCPUs (Intel Xeon).", "a search for a step's saddles with the learned potential PET-MAD, 2 runs (71 atoms): 1,185 to 1,594 s each on 16 vCPUs (AMD EPYC, Intel Xeon).", "rev-vdW-DF2 search for a saddle and its ends in our DFT code, with the learned potential PET-MAD choosing the steps, 4 runs (71 atoms): 1,032 to 2,635 s each on 16 vCPUs (AMD EPYC, Intel Xeon).", "rev-vdW-DF2 relaxation of a slab in our DFT code (64 atoms): 82 s on 16 vCPUs (Intel Xeon).", "rev-vdW-DF2 single point on a slab in our DFT code, with a search for lower electronic states, 3 runs (64 to 71 atoms): 138 to 294 s each on 16 vCPUs (AMD EPYC, Intel Xeon).", "r²SCAN+rVV10 single point on a slab in our DFT code, with a search for lower electronic states, 2 runs (64 to 71 atoms): 241 to 363 s each on 16 vCPUs (AMD EPYC, Intel Xeon).", "optB88-vdW single point on a slab in our DFT code, with a search for lower electronic states, 2 runs (64 to 71 atoms): 181 to 277 s each on 16 vCPUs (AMD EPYC, Intel Xeon).", "RPBE single point on a slab in our DFT code, with a search for lower electronic states, 2 runs (64 to 71 atoms): 124 to 152 s each on 16 vCPUs (AMD EPYC).", "searches for saddles and their ends with a learned potential, and not DFT (71 atoms): 29 s on one shared H100.", "rev-vdW-DF2 force constants of an adsorbate by finite differences in our DFT code, 2 runs (71 atoms): 296 to 877 s each on 16 vCPUs (AMD EPYC, Intel Xeon)."]}